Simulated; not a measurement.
{"material": "Pd(001) on RuO₂(100) (rutile structure)", "family": "metal films on metallic oxides", "design": {"metal": "Pd(001)", "substrate": "RuO2(100)"}, "interface": "Pd(001) on RuO₂(100) (rutile structure)", "metal_structure": "fcc", "model": "A clean film on a clean face, at 0 K. It is strained to a common cell with at least six of its atoms to a layer, and never to a smaller one or a multiple of that, even where the two lattices match, so it usually meets the face at many different sites. The work of adhesion is the work to part them, or twice the metal's surface energy if that is less. The contact angle follows from it by the Young–Dupré equation.", "method": "r²SCAN+rVV10 with PAW at 450 eV, in the DFT code. The learned potential PET-MAD searched for the face's reconstruction and the film's placing, and DFT relaxed the lowest that it found, with the ceramic's lower half held and the film's outer layers rigid. There is no dipole correction. Each material's crystal and surface energy, and an insulator's band edges, were calculated once beforehand, and aren't among this design's timed runs.", "check_against_measurements": {"summary": "No measurement of wetting was found for these crystals, so the values are unchecked. On insulating oxides and halides, the same method's changes were 0.73 J/m² off, against 0.84 for predicting none.", "properties": {}}, "caution": "Some of these results are doubtful; see the notes after them.", "work_of_adhesion_J_per_m2": 1.94, "work_to_part_J_per_m2": 1.94, "work_to_part_before_sides_relax_J_per_m2": 2.52, "work_to_part_by_PET_MAD_J_per_m2": 1.41, "contact_angle_degrees": 94, "metal_surface_energy_J_per_m2": 2.1, "ceramic_surface_energy_mean_of_both_faces_J_per_m2": 2.04, "first_layer_above_highest_ceramic_atom_angstrom": 1.52, "first_layer_to_nearest_ceramic_atom": {"Pd–O": {"least_angstrom": 1.94, "mean_angstrom": 2.24}, "Pd–Ru": {"least_angstrom": 2.6, "mean_angstrom": 2.9}}, "in_the_top_angstrom_of_a_cell_of_the_bare_face": "1 O and 1 Ru", "area_angstrom2": 83.2, "film_principal_strains": [0.0244, -0.0251], "angle_as_laid_between_film_shortest_in_plane_bond_and_face_shortest_repeat_degrees": 25.6, "k_mesh": [4, 2, 1], "crystals": ["RuO₂ is indexed in P42/mnm, with a = 4.467 Å, c = 3.104 Å, as DFT relaxed it. It started from the Crystallography Open Database's entry 9007541, which PET-MAD relaxed first."], "structure_relaxed_by_PET_MAD": {"cell_angstrom": [[0.0, -6.208, 0.0], [13.401, -3.104, 0.0], [0.0, 0.0, 27.107]], "elements": ["O", "O", "O", "O", "O", "O", "Ru", "Ru", "Ru", "Ru", "Ru", "Ru", "O", "O", "O", "O", "O", "O", "O", "O", "O", "O", "O", "O", "Ru", "Ru", "Ru", "Ru", "Ru", "Ru", "O", "O", "O", "O", "O", "O", "O", "O", "O", "O", "O", "O", "Ru", "Ru", "Ru", "Ru", "Ru", "Ru", "O", "O", "O", "O", "O", "O", "O", "O", "O", "O", "O", "O", "Ru", "Ru", "Ru", "Ru", "Ru", "Ru", "O", "O", "O", "O", "O", "O", "Pd", "Pd", "Pd", "Pd", "Pd", "Pd", "Pd", "Pd", "Pd", "Pd", "Pd", "Pd", "Pd", "Pd", "Pd", "Pd", "Pd", "Pd", "Pd", "Pd", "Pd", "Pd", "Pd", "Pd", "Pd", "Pd", "Pd", "Pd", "Pd", "Pd", "Pd", "Pd", "Pd", "Pd", "Pd", "Pd", "Pd", "Pd", "Pd", "Pd", "Pd", "Pd", "Pd", "Pd"], "positions_angstrom": [[6.082, -6.206, 5.5], [1.615, -6.206, 5.5], [6.082, -3.102, 5.5], [1.615, -3.102, 5.5], [10.549, -6.206, 5.5], [10.549, -3.102, 5.5], [6.626, -4.654, 6.453], [2.159, -4.654, 6.453], [6.626, -1.551, 6.453], [2.159, -1.551, 6.453], [11.093, -4.654, 6.453], [11.093, -7.758, 6.453], [7.607, -6.207, 7.292], [3.14, -6.207, 7.292], [7.607, -3.103, 7.292], [3.14, -3.103, 7.292], [12.074, -6.207, 7.292], [12.074, -3.103, 7.292], [5.336, -4.655, 7.823], [0.869, -4.655, 7.823], [5.336, -1.552, 7.823], [0.869, -1.552, 7.823], [9.803, -4.655, 7.823], [9.803, -7.759, 7.823], [8.934, -6.207, 8.686], [4.467, -6.207, 8.686], [8.934, -3.104, 8.686], [4.467, -3.104, 8.686], [0.0, -3.104, 8.686], [0.0, -6.207, 8.686], [8.065, -4.656, 9.564], [3.598, -4.656, 9.564], [8.065, -7.76, 9.564], [3.598, -1.552, 9.564], [12.532, -4.656, 9.564], [12.532, -7.76, 9.564], [5.82, -6.223, 10.103], [1.343, -6.191, 10.107], [5.822, -3.126, 10.1], [1.345, -3.081, 10.103], [10.284, -6.217, 10.088], [10.28, -3.106, 10.094], [6.72, -4.675, 10.972], [2.237, -4.632, 10.967], [6.716, -1.578, 10.965], [2.242, -1.522, 10.974], [11.172, -4.671, 10.949], [11.175, -7.759, 10.957], [7.595, -6.247, 11.804], [3.147, -6.182, 11.792], [7.63, -3.127, 11.785], [3.13, -3.093, 11.777], [12.08, -6.185, 11.775], [12.059, -3.101, 11.77], [5.411, -4.674, 12.423], [0.911, -4.567, 12.423], [5.395, -1.584, 12.404], [0.925, -1.47, 12.445], [9.84, -4.744, 12.376], [9.871, -7.808, 12.409], [8.891, -6.283, 13.199], [4.469, -6.232, 13.214], [8.956, -3.194, 13.187], [4.427, -3.135, 13.171], [13.358, -6.102, 13.237], [13.335, -3.002, 13.176], [7.977, -4.709, 13.958], [3.554, -4.716, 14.109], [8.122, -7.907, 14.129], [3.571, -1.585, 13.919], [12.404, -4.515, 14.08], [12.457, -7.651, 13.947], [3.283, -7.785, 15.847], [2.072, -5.237, 15.589], [0.948, -9.046, 15.683], [6.865, -8.976, 15.625], [5.698, -6.566, 15.66], [4.629, -10.31, 15.744], [10.651, -10.682, 15.505], [9.493, -8.13, 15.672], [8.21, -11.712, 15.783], [13.222, -9.706, 15.765], [11.88, -13.243, 15.76], [2.73, -9.672, 17.72], [1.54, -7.136, 17.737], [0.328, -4.665, 17.664], [6.4, -10.997, 17.676], [5.186, -8.503, 17.707], [3.959, -5.954, 17.72], [10.072, -12.476, 17.664], [8.845, -9.917, 17.673], [7.618, -7.34, 17.687], [12.487, -11.405, 17.706], [11.25, -8.856, 17.654], [3.359, -7.825, 19.661], [2.141, -5.286, 19.661], [0.922, -8.954, 19.661], [7.014, -9.236, 19.661], [5.796, -6.697, 19.661], [4.577, -10.365, 19.661], [10.668, -10.647, 19.661], [9.45, -8.108, 19.661], [8.232, -11.776, 19.661], [13.105, -9.518, 19.661], [11.887, -13.186, 19.661], [2.75, -9.659, 21.607], [1.532, -7.12, 21.607], [0.313, -4.58, 21.607], [6.405, -11.07, 21.607], [5.186, -8.531, 21.607], [3.968, -5.991, 21.607], [10.059, -12.481, 21.607], [8.841, -9.942, 21.607], [7.623, -7.402, 21.607], [12.496, -11.352, 21.607], [11.278, -8.813, 21.607]]}, "structure_relaxed_by_DFT": {"cell_angstrom": [[0.0, -6.208, 0.0], [13.401, -3.104, 0.0], [0.0, 0.0, 27.107]], "elements": ["O", "O", "O", "O", "O", "O", "Ru", "Ru", "Ru", "Ru", "Ru", "Ru", "O", "O", "O", "O", "O", "O", "O", "O", "O", "O", "O", "O", "Ru", "Ru", "Ru", "Ru", "Ru", "Ru", "O", "O", "O", "O", "O", "O", "O", "O", "O", "O", "O", "O", "Ru", "Ru", "Ru", "Ru", "Ru", "Ru", "O", "O", "O", "O", "O", "O", "O", "O", "O", "O", "O", "O", "Ru", "Ru", "Ru", "Ru", "Ru", "Ru", "O", "O", "O", "O", "O", "O", "Pd", "Pd", "Pd", "Pd", "Pd", "Pd", "Pd", "Pd", "Pd", "Pd", "Pd", "Pd", "Pd", "Pd", "Pd", "Pd", "Pd", "Pd", "Pd", "Pd", "Pd", "Pd", "Pd", "Pd", "Pd", "Pd", "Pd", "Pd", "Pd", "Pd", "Pd", "Pd", "Pd", "Pd", "Pd", "Pd", "Pd", "Pd", "Pd", "Pd", "Pd", "Pd", "Pd", "Pd"], "positions_angstrom": [[6.082, -6.206, 5.5], [1.615, -6.206, 5.5], [6.082, -3.102, 5.5], [1.615, -3.102, 5.5], [10.549, -6.206, 5.5], [10.549, -3.102, 5.5], [6.626, -4.654, 6.453], [2.159, -4.654, 6.453], [6.626, -1.551, 6.453], [2.159, -1.551, 6.453], [11.093, -4.654, 6.453], [11.093, -7.758, 6.453], [7.607, -6.207, 7.292], [3.14, -6.207, 7.292], [7.607, -3.103, 7.292], [3.14, -3.103, 7.292], [12.074, -6.207, 7.292], [12.074, -3.103, 7.292], [5.336, -4.655, 7.823], [0.869, -4.655, 7.823], [5.336, -1.552, 7.823], [0.869, -1.552, 7.823], [9.803, -4.655, 7.823], [9.803, -7.759, 7.823], [8.934, -6.207, 8.686], [4.467, -6.207, 8.686], [8.934, -3.104, 8.686], [4.467, -3.104, 8.686], [0.0, -3.104, 8.686], [0.0, -6.207, 8.686], [8.065, -4.656, 9.564], [3.598, -4.656, 9.564], [8.065, -7.76, 9.564], [3.598, -1.552, 9.564], [12.532, -4.656, 9.564], [12.532, -7.76, 9.564], [5.822, -6.225, 10.091], [1.34, -6.185, 10.087], [5.823, -3.123, 10.086], [1.344, -3.077, 10.084], [10.28, -6.218, 10.072], [10.276, -3.106, 10.077], [6.716, -4.674, 10.957], [2.232, -4.628, 10.948], [6.723, -1.58, 10.953], [2.234, -1.519, 10.949], [11.167, -4.67, 10.932], [11.162, -7.76, 10.942], [7.608, -6.246, 11.773], [3.138, -6.172, 11.75], [7.637, -3.124, 11.764], [3.134, -3.095, 11.737], [12.07, -6.188, 11.738], [12.058, -3.105, 11.736], [5.425, -4.683, 12.38], [0.927, -4.544, 12.402], [5.41, -1.587, 12.386], [0.933, -1.461, 12.392], [9.866, -4.752, 12.355], [9.887, -7.816, 12.395], [8.905, -6.288, 13.18], [4.469, -6.223, 13.162], [8.968, -3.221, 13.17], [4.424, -3.134, 13.127], [13.358, -6.067, 13.192], [13.341, -2.981, 13.125], [7.897, -4.713, 13.868], [3.495, -4.717, 14.036], [8.103, -7.929, 14.074], [3.519, -1.566, 13.817], [12.352, -4.49, 14.006], [12.453, -7.635, 13.867], [3.292, -7.782, 15.743], [2.027, -5.276, 15.483], [0.961, -9.036, 15.601], [6.808, -8.963, 15.482], [5.676, -6.555, 15.554], [4.589, -10.321, 15.653], [10.578, -10.663, 15.4], [9.464, -8.091, 15.598], [8.157, -11.692, 15.674], [13.17, -9.742, 15.66], [11.863, -13.195, 15.651], [2.71, -9.676, 17.608], [1.523, -7.118, 17.625], [0.294, -4.656, 17.542], [6.384, -10.985, 17.573], [5.165, -8.509, 17.603], [3.943, -5.946, 17.612], [10.039, -12.464, 17.56], [8.822, -9.908, 17.556], [7.582, -7.344, 17.567], [12.465, -11.39, 17.604], [11.231, -8.834, 17.533], [3.339, -7.817, 19.529], [2.121, -5.277, 19.529], [0.903, -8.945, 19.529], [6.994, -9.227, 19.529], [5.776, -6.688, 19.529], [4.558, -10.356, 19.529], [10.649, -10.638, 19.529], [9.431, -8.099, 19.529], [8.212, -11.767, 19.529], [13.085, -9.51, 19.529], [11.867, -13.178, 19.529], [2.73, -9.651, 21.474], [1.512, -7.111, 21.474], [0.294, -4.572, 21.474], [6.385, -11.061, 21.474], [5.167, -8.522, 21.474], [3.948, -5.982, 21.474], [10.04, -12.472, 21.474], [8.821, -9.933, 21.474], [7.603, -7.393, 21.474], [12.476, -11.344, 21.474], [11.258, -8.804, 21.474]]}, "notes_on_the_results": {"known_limit": "There is no Hubbard U, and no spin unless the metal is a magnet, so the oxide's metal ions at the cut face may be poorly described. "}, "run_times": ["search of a film's placings with PET-MAD (116 atoms): 94 s on 16 vCPUs (AMD EPYC).", "r²SCAN+rVV10 relaxation of a slab, 5 runs (44 to 116 atoms): 32 to 373 s each on 16 vCPUs (AMD EPYC)."]}